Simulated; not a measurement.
{"material": "amorphous Si₀.₆Ti₀.₄O₂ on 4H-SiC", "family": "amorphous insulators on GaN and silicon carbide", "design": {"channel": "4H-SiC", "host": "Si", "guest": "Ti", "share": 0.4, "nitrogen": 0}, "what": "one periodic stack of amorphous Si₀.₆Ti₀.₄O₂ and 4H-SiC(0001), with two interfaces", "formula": "Ti14C120H24O82Si141", "method": "Quenched from the melt with the learned potential PET-MAD, and partly relaxed in r²SCAN with the channel's inner planes held. The barriers use this stack's line-up, HSE06 edges for the channel, and dielectric-dependent PBE0 edges for the vibrating glass. The channel is two mirrored halves, whose backs are capped with hydrogen and face each other across a gap.", "check_against_measurements": {"summary": "Barriers for holes were compared with 18 photoemission values from three groups, mostly of simple oxides on GaN. A change of insulator within one group's values was 0.63 eV off, against 1.03 eV for predicting no change, but among the metal oxides alone it was hardly better than predicting no change. Barriers for electrons failed the same check (1.6 eV off, no better than no change), and oxynitrides, the interface's own dipole and the other properties are unchecked.", "properties": {"barrier for holes": {"bar": "missed, with an error in a change of 0.63 eV, where 0.5 was allowed and predicting no change gives 1.03", "least_change_taken_as_resolved": "0.65 eV"}}, "failed": {"barrier for electrons": "an error in a change of 1.63 eV, against a bar of 0.50 and 1.60 for predicting no change"}}, "known_limit": "Against 12 measured cases on GaN and SiC, ten of this method's conduction edges were within about 0.8 eV, as often high as low. MgO's was about 3 eV too low, and that of an oxide of Al and Ti 1.5 eV too high. So a change in the barrier for electrons between insulators was no better than predicting none.", "caveats": ["By our own rule, a cell is partly crystallised if its cations' strongest Bragg peak is over half a perfect crystal's. Glassy ones have 0.15 to 0.4 of it, and some lie between.", "The hybrid's gaps of these glasses can miss those of real films by about 2 eV either way. Silica's is 9.9 eV against a measured 8.9 (Afanas'ev and Stesmans, 2000), and MgO's barriers on GaN are 2.3 eV for holes and 0.1 for electrons, against a measured 1.2 and 2.8 (Supardan and colleagues, 2019)."], "against_photoemission": "This very pair wasn't compared. In the check's SiO₂ on 4H-SiC, the insulator's conduction edge over the channel's valence edge is 0.13 eV above one group's measured value, and the barrier for holes is 0.88 eV above one group's measured value. This design may miss by another amount.", "quench_ps": 13.8, "partly_crystallised": false, "strongest_bragg_peak_of_the_cations": 0.238, "barriers_ev": {"electrons": 1.208, "holes": 2.723}, "r2scan_gap_at_one_k_point_ev": 1.923, "largest_force_left_ev_angstrom": 0.122, "structure_from_learned_potential": {"lattice_angstrom": [[9.228, 5.328, 0.0], [-9.228, 5.328, 0.0], [0.0, 0.0, 45.529]], "sites_fractional": [["Si", 0.0002, 0.5063, 0.5984], ["Si", 0.169, 0.8349, 0.6007], ["Si", 0.002, 0.0009, 0.6026], ["Si", 0.1633, 0.3347, 0.6023], ["Si", 0.3339, 0.668, 0.6007], ["Si", 0.336, 0.1664, 0.6014], ["Si", 0.4941, 0.4976, 0.6042], ["Si", 0.665, 0.8351, 0.6013], ["Si", 0.4995, 0.9998, 0.5998], ["Si", 0.6676, 0.3345, 0.6039], ["Si", 0.8312, 0.6677, 0.6034], ["Si", 0.8378, 0.1732, 0.603], ["C", 0.1701, 0.6704, 0.5863], ["C", 0.3337, 0.0006, 0.5868], ["C", 0.1679, 0.1688, 0.5889], ["C", 0.3316, 0.4996, 0.5887], ["C", 0.4997, 0.8336, 0.5869], ["C", 0.5017, 0.336, 0.5893], ["C", 0.6634, 0.6658, 0.5896], ["C", 0.8349, 0.003, 0.5892], ["C", 0.6685, 0.1686, 0.5891], ["C", 0.8295, 0.5014, 0.5881], ["C", 0.9996, 0.833, 0.5888], ["C", 0.9999, 0.3367, 0.5873], ["Si", 0.1677, 0.6677, 0.5457], ["Si", 0.3332, 0.9999, 0.5459], ["Si", 0.1668, 0.1671, 0.547], ["Si", 0.3331, 0.4996, 0.5469], ["Si", 0.4998, 0.8331, 0.546], ["Si", 0.5007, 0.3343, 0.5473], ["Si", 0.6658, 0.6659, 0.5473], ["Si", 0.8337, 0.0008, 0.5471], ["Si", 0.6674, 0.1675, 0.547], ["Si", 0.8317, 0.5002, 0.5467], ["Si", 0.9995, 0.833, 0.5469], ["Si", 0.9999, 0.3335, 0.5463], ["C", 0.1667, 0.5, 0.5329], ["C", 0.3333, 0.8333, 0.5329], ["C", 0.1667, 1.0, 0.5329], ["C", 0.3333, 0.3333, 0.5329], ["C", 0.5, 0.6667, 0.5329], ["C", 0.5, 0.1667, 0.5329], ["C", 0.6667, 0.5, 0.5329], ["C", 0.8333, 0.8333, 0.5329], ["C", 0.6667, 1.0, 0.5329], ["C", 0.8333, 0.3333, 0.5329], ["C", 0.0, 0.6667, 0.5329], ["C", 0.0, 0.1667, 0.5329], ["Si", 0.1667, 0.5, 0.4913], ["Si", 0.3333, 0.8333, 0.4913], ["Si", 0.1667, 1.0, 0.4913], ["Si", 0.3333, 0.3333, 0.4913], ["Si", 0.5, 0.6667, 0.4913], ["Si", 0.5, 0.1667, 0.4913], ["Si", 0.6667, 0.5, 0.4913], ["Si", 0.8333, 0.8333, 0.4913], ["Si", 0.6667, 1.0, 0.4913], ["Si", 0.8333, 0.3333, 0.4913], ["Si", 0.0, 0.6667, 0.4913], ["Si", 0.0, 0.1667, 0.4913], ["C", 0.1667, 0.6667, 0.4774], ["C", 0.3333, 0.0, 0.4774], ["C", 0.1667, 0.1667, 0.4774], ["C", 0.3333, 0.5, 0.4774], ["C", 0.5, 0.8333, 0.4774], ["C", 0.5, 0.3333, 0.4774], ["C", 0.6667, 0.6667, 0.4774], ["C", 0.8333, 0.0, 0.4774], ["C", 0.6667, 0.1667, 0.4774], ["C", 0.8333, 0.5, 0.4774], ["C", 0.0, 0.8333, 0.4774], ["C", 0.0, 0.3333, 0.4774], ["Si", 0.1667, 0.6667, 0.436], ["Si", 0.3333, 0.0, 0.436], ["Si", 0.1667, 0.1667, 0.436], ["Si", 0.3333, 0.5, 0.436], ["Si", 0.5, 0.8333, 0.436], ["Si", 0.5, 0.3333, 0.436], ["Si", 0.6667, 0.6667, 0.436], ["Si", 0.8333, 0.0, 0.436], ["Si", 0.6667, 0.1667, 0.436], ["Si", 0.8333, 0.5, 0.436], ["Si", 0.0, 0.8333, 0.436], ["Si", 0.0, 0.3333, 0.436], ["C", 1.0, 0.5, 0.4223], ["C", 0.1667, 0.8333, 0.4223], ["C", 0.0, 0.0, 0.4223], ["C", 0.1667, 0.3333, 0.4223], ["C", 0.3333, 0.6667, 0.4223], ["C", 0.3333, 0.1667, 0.4223], ["C", 0.5, 0.5, 0.4223], ["C", 0.6667, 0.8333, 0.4223], ["C", 0.5, 1.0, 0.4223], ["C", 0.6667, 0.3333, 0.4223], ["C", 0.8333, 0.6667, 0.4223], ["C", 0.8333, 0.1667, 0.4223], ["Si", 1.0, 0.5, 0.3807], ["Si", 0.1667, 0.8333, 0.3807], ["Si", 0.0, 0.0, 0.3807], ["Si", 0.1667, 0.3333, 0.3807], ["Si", 0.3333, 0.6667, 0.3807], ["Si", 0.3333, 0.1667, 0.3807], ["Si", 0.5, 0.5, 0.3807], ["Si", 0.6667, 0.8333, 0.3807], ["Si", 0.5, 1.0, 0.3807], ["Si", 0.6667, 0.3333, 0.3807], ["Si", 0.8333, 0.6667, 0.3807], ["Si", 0.8333, 0.1667, 0.3807], ["C", 0.1667, 0.6667, 0.3668], ["C", 0.3333, 0.0, 0.3668], ["C", 0.1667, 0.1667, 0.3668], ["C", 0.3333, 0.5, 0.3668], ["C", 0.5, 0.8333, 0.3668], ["C", 0.5, 0.3333, 0.3668], ["C", 0.6667, 0.6667, 0.3668], ["C", 0.8333, 0.0, 0.3668], ["C", 0.6667, 0.1667, 0.3668], ["C", 0.8333, 0.5, 0.3668], ["C", 0.0, 0.8333, 0.3668], ["C", 0.0, 0.3333, 0.3668], ["H", 0.1667, 0.6667, 0.3433], ["H", 0.3333, 0.0, 0.3433], ["H", 0.1667, 0.1667, 0.3433], ["H", 0.3333, 0.5, 0.3433], ["H", 0.5, 0.8333, 0.3433], ["H", 0.5, 0.3333, 0.3433], ["H", 0.6667, 0.6667, 0.3433], ["H", 0.8333, 0.0, 0.3433], ["H", 0.6667, 0.1667, 0.3433], ["H", 0.8333, 0.5, 0.3433], ["H", 0.0, 0.8333, 0.3433], ["H", 0.0, 0.3333, 0.3433], ["Si", 0.0026, 0.5029, 0.0015], ["Si", 0.1654, 0.8377, 0.9986], ["Si", 0.0004, 0.0022, 0.9987], ["Si", 0.1647, 0.3368, 0.0009], ["Si", 0.3305, 0.6682, 0.0006], ["Si", 0.3353, 0.1754, 0.9989], ["Si", 0.497, 0.5069, 0.0008], ["Si", 0.6687, 0.8319, 0.9985], ["Si", 0.5, 0.0051, 0.0003], ["Si", 0.6706, 0.3442, 0.0008], ["Si", 0.8393, 0.6684, 0.0008], ["Si", 0.8292, 0.1733, 0.9988], ["C", 0.1672, 0.6728, 0.0142], ["C", 0.3322, 0.0046, 0.0127], ["C", 0.1662, 0.1695, 0.0129], ["C", 0.3311, 0.5027, 0.0151], ["C", 0.5013, 0.8355, 0.0123], ["C", 0.5013, 0.3401, 0.0133], ["C", 0.6698, 0.6682, 0.0138], ["C", 0.8325, 0.0037, 0.0115], ["C", 0.6646, 0.1729, 0.0141], ["C", 0.8369, 0.5033, 0.0149], ["C", 0.0006, 0.8372, 0.0138], ["C", 0.9978, 0.334, 0.0145], ["Si", 0.1668, 0.6681, 0.0554], ["Si", 0.3328, 0.0008, 0.0548], ["Si", 0.1664, 0.1669, 0.0549], ["Si", 0.3328, 0.5004, 0.0559], ["Si", 0.5004, 0.8336, 0.0548], ["Si", 0.5001, 0.3342, 0.0552], ["Si", 0.6674, 0.6671, 0.0553], ["Si", 0.8332, 0.0006, 0.0543], ["Si", 0.6664, 0.168, 0.0553], ["Si", 0.834, 0.5003, 0.056], ["Si", 0.0002, 0.8341, 0.0552], ["Si", 0.9993, 0.333, 0.0555], ["C", 0.1667, 0.5, 0.069], ["C", 0.3333, 0.8333, 0.069], ["C", 0.1667, 1.0, 0.069], ["C", 0.3333, 0.3333, 0.069], ["C", 0.5, 0.6667, 0.069], ["C", 0.5, 0.1667, 0.069], ["C", 0.6667, 0.5, 0.069], ["C", 0.8333, 0.8333, 0.069], ["C", 0.6667, 1.0, 0.069], ["C", 0.8333, 0.3333, 0.069], ["C", 0.0, 0.6667, 0.069], ["C", 0.0, 0.1667, 0.069], ["Si", 0.1667, 0.5, 0.1106], ["Si", 0.3333, 0.8333, 0.1106], ["Si", 0.1667, 1.0, 0.1106], ["Si", 0.3333, 0.3333, 0.1106], ["Si", 0.5, 0.6667, 0.1106], ["Si", 0.5, 0.1667, 0.1106], ["Si", 0.6667, 0.5, 0.1106], ["Si", 0.8333, 0.8333, 0.1106], ["Si", 0.6667, 1.0, 0.1106], ["Si", 0.8333, 0.3333, 0.1106], ["Si", 0.0, 0.6667, 0.1106], ["Si", 0.0, 0.1667, 0.1106], ["C", 0.1667, 0.6667, 0.1245], ["C", 0.3333, 0.0, 0.1245], ["C", 0.1667, 0.1667, 0.1245], ["C", 0.3333, 0.5, 0.1245], ["C", 0.5, 0.8333, 0.1245], ["C", 0.5, 0.3333, 0.1245], ["C", 0.6667, 0.6667, 0.1245], ["C", 0.8333, 0.0, 0.1245], ["C", 0.6667, 0.1667, 0.1245], ["C", 0.8333, 0.5, 0.1245], ["C", 0.0, 0.8333, 0.1245], ["C", 0.0, 0.3333, 0.1245], ["Si", 0.1667, 0.6667, 0.1659], ["Si", 0.3333, 0.0, 0.1659], ["Si", 0.1667, 0.1667, 0.1659], ["Si", 0.3333, 0.5, 0.1659], ["Si", 0.5, 0.8333, 0.1659], ["Si", 0.5, 0.3333, 0.1659], ["Si", 0.6667, 0.6667, 0.1659], ["Si", 0.8333, 0.0, 0.1659], ["Si", 0.6667, 0.1667, 0.1659], ["Si", 0.8333, 0.5, 0.1659], ["Si", 0.0, 0.8333, 0.1659], ["Si", 0.0, 0.3333, 0.1659], ["C", 1.0, 0.5, 0.1796], ["C", 0.1667, 0.8333, 0.1796], ["C", 0.0, 0.0, 0.1796], ["C", 0.1667, 0.3333, 0.1796], ["C", 0.3333, 0.6667, 0.1796], ["C", 0.3333, 0.1667, 0.1796], ["C", 0.5, 0.5, 0.1796], ["C", 0.6667, 0.8333, 0.1796], ["C", 0.5, 1.0, 0.1796], ["C", 0.6667, 0.3333, 0.1796], ["C", 0.8333, 0.6667, 0.1796], ["C", 0.8333, 0.1667, 0.1796], ["Si", 1.0, 0.5, 0.2212], ["Si", 0.1667, 0.8333, 0.2212], ["Si", 0.0, 0.0, 0.2212], ["Si", 0.1667, 0.3333, 0.2212], ["Si", 0.3333, 0.6667, 0.2212], ["Si", 0.3333, 0.1667, 0.2212], ["Si", 0.5, 0.5, 0.2212], ["Si", 0.6667, 0.8333, 0.2212], ["Si", 0.5, 1.0, 0.2212], ["Si", 0.6667, 0.3333, 0.2212], ["Si", 0.8333, 0.6667, 0.2212], ["Si", 0.8333, 0.1667, 0.2212], ["C", 0.1667, 0.6667, 0.2351], ["C", 0.3333, 0.0, 0.2351], ["C", 0.1667, 0.1667, 0.2351], ["C", 0.3333, 0.5, 0.2351], ["C", 0.5, 0.8333, 0.2351], ["C", 0.5, 0.3333, 0.2351], ["C", 0.6667, 0.6667, 0.2351], ["C", 0.8333, 0.0, 0.2351], ["C", 0.6667, 0.1667, 0.2351], ["C", 0.8333, 0.5, 0.2351], ["C", 0.0, 0.8333, 0.2351], ["C", 0.0, 0.3333, 0.2351], ["H", 0.1667, 0.6667, 0.2586], ["H", 0.3333, 0.0, 0.2586], ["H", 0.1667, 0.1667, 0.2586], ["H", 0.3333, 0.5, 0.2586], ["H", 0.5, 0.8333, 0.2586], ["H", 0.5, 0.3333, 0.2586], ["H", 0.6667, 0.6667, 0.2586], ["H", 0.8333, 0.0, 0.2586], ["H", 0.6667, 0.1667, 0.2586], ["H", 0.8333, 0.5, 0.2586], ["H", 0.0, 0.8333, 0.2586], ["H", 0.0, 0.3333, 0.2586], ["O", 0.4659, 0.1063, 0.8629], ["O", 0.0537, 0.6036, 0.8056], ["O", 0.1069, 0.8387, 0.7779], ["Ti", 0.9475, 0.4843, 0.7095], ["Si", 0.8871, 0.8999, 0.8782], ["Ti", 0.074, 0.9145, 0.9356], ["O", 0.5545, 0.8238, 0.784], ["O", 0.3573, 0.0946, 0.7677], ["Si", 0.2831, 0.4691, 0.7287], ["O", 0.0118, 0.5387, 0.6333], ["O", 0.1778, 0.3477, 0.8747], ["O", 0.0778, 0.5332, 0.8674], ["Si", 0.6107, 0.9596, 0.7249], ["Si", 0.0857, 0.168, 0.762], ["O", 0.8384, 0.949, 0.8022], ["O", 0.3067, 0.6461, 0.9648], ["O", 0.4923, 0.988, 0.6361], ["Ti", 0.5183, 0.1133, 0.7867], ["O", 0.6258, 0.3892, 0.8664], ["O", 0.3421, 0.2028, 0.9637], ["O", 0.3582, 0.2782, 0.8523], ["O", 0.8867, 0.0363, 0.8945], ["O", 0.8083, 0.5341, 0.6884], ["O", 0.5197, 0.7039, 0.9154], ["Si", 0.4873, 0.4911, 0.6759], ["O", 0.0285, 0.4226, 0.6776], ["O", 0.0206, 0.504, 0.9656], ["Si", 0.1623, 0.5014, 0.9524], ["Si", 0.8095, 0.2038, 0.8302], ["Si", 0.0974, 0.682, 0.7745], ["O", 0.6749, 0.3332, 0.6398], ["O", 0.0058, 0.9988, 0.6382], ["O", 0.629, 0.9717, 0.6894], ["O", 0.4673, 0.483, 0.64], ["O", 0.1626, 0.3581, 0.9652], ["O", 0.8074, 0.1868, 0.9639], ["Si", 0.5843, 0.6571, 0.9423], ["Ti", 0.2455, 0.7471, 0.7177], ["Si", 0.005, 0.2788, 0.6606], ["O", 0.1, 0.0411, 0.7443], ["O", 0.689, 0.371, 0.964], ["O", 0.0064, 0.9931, 0.9628], ["Ti", 0.4229, 0.9298, 0.8501], ["O", 0.2269, 0.8323, 0.8528], ["Si", 0.798, 0.1177, 0.8888], ["O", 0.3667, 0.3378, 0.9103], ["O", 0.9559, 0.8404, 0.9029], ["O", 0.7845, 0.3141, 0.7087], ["O", 0.8569, 0.6539, 0.965], ["O", 0.6686, 0.0713, 0.9117], ["O", 0.8989, 0.6365, 0.8571], ["O", 0.6346, 0.6458, 0.6809], ["O", 0.7194, 0.1423, 0.7998], ["Ti", 0.0252, 0.0085, 0.678], ["O", 0.1829, 0.5413, 0.7214], ["O", 0.4801, 0.8069, 0.8658], ["O", 0.5013, 0.1255, 0.6852], ["Ti", 0.7496, 0.0013, 0.7749], ["O", 0.9875, 0.9728, 0.8486], ["O", 0.3376, 0.8211, 0.6805], ["O", 0.7176, 0.7822, 0.8717], ["O", 0.8256, 0.6716, 0.6392], ["O", 0.6028, 0.0665, 0.7495], ["Ti", 0.8133, 0.4559, 0.8725], ["O", 0.9133, 0.292, 0.892], ["Si", 0.0845, 0.4136, 0.8879], ["O", 0.5058, 0.0186, 0.9645], ["Ti", 0.6409, 0.1609, 0.9418], ["Si", 0.1996, 0.9761, 0.7558], ["O", 0.3478, 0.1494, 0.6364], ["O", 0.9992, 0.5916, 0.7464], ["O", 0.4539, 0.5464, 0.8687], ["O", 0.9608, 0.2014, 0.8297], ["Ti", 0.158, 0.6603, 0.6566], ["Ti", 0.0707, 0.6647, 0.8435], ["O", 0.9046, 0.8239, 0.6893], ["O", 0.6697, 0.5838, 0.9267], ["O", 0.6457, 0.8386, 0.6369], ["O", 0.8609, 0.1973, 0.6388], ["Si", 0.7651, 0.5201, 0.9414], ["O", 0.0812, 0.6767, 0.691], ["O", 0.7299, 0.9241, 0.7374], ["O", 0.1991, 0.3129, 0.7439], ["O", 0.9985, 0.1636, 0.6844], ["O", 0.358, 0.4807, 0.6964], ["O", 0.5179, 0.3681, 0.6877], ["O", 0.1596, 0.4982, 0.9177], ["O", 0.6676, 0.8039, 0.9628], ["Si", 0.4258, 0.7273, 0.763], ["O", 0.2266, 0.0563, 0.9172], ["O", 0.8283, 0.3566, 0.84], ["O", 0.4866, 0.5256, 0.9654], ["O", 0.3344, 0.6768, 0.6374], ["O", 0.1828, 0.833, 0.6372], ["Si", 0.9828, 0.0647, 0.8201], ["O", 0.3988, 0.5689, 0.7542], ["Ti", 0.5184, 0.8625, 0.6597], ["Si", 0.7965, 0.6704, 0.6747], ["Si", 0.3676, 0.206, 0.9281], ["O", 0.8337, 0.4781, 0.9146], ["O", 0.451, 0.8047, 0.7291], ["Si", 0.3431, 0.3794, 0.8769], ["O", 0.7193, 0.0873, 0.8567], ["O", 0.4336, 0.9622, 0.8106], ["O", 0.1183, 0.1392, 0.7966], ["O", 0.1445, 0.3314, 0.6381], ["O", 0.1556, 0.8424, 0.9627], ["O", 0.9309, 0.1569, 0.762], ["O", 0.5183, 0.2109, 0.9226], ["Si", 0.4973, 0.2569, 0.8474], ["Si", 0.5459, 0.7128, 0.8798], ["O", 0.2042, 0.0417, 0.6847], ["Ti", 0.65, 0.314, 0.6805], ["Ti", 0.3394, 0.024, 0.665], ["O", 0.2334, 0.8993, 0.7283], ["O", 0.2659, 0.7187, 0.7668], ["O", 0.5378, 0.2538, 0.8131]]}, "structure_after_r2scan": {"lattice_angstrom": [[9.228, 5.328, 0.0], [-9.228, 5.328, 0.0], [0.0, 0.0, 45.529]], "sites_fractional": [["Si", 0.0011, 0.5031, 0.5995], ["Si", 0.1685, 0.8343, 0.5999], ["Si", 0.0011, 0.9977, 0.6022], ["Si", 0.1612, 0.3308, 0.6028], ["Si", 0.3346, 0.6661, 0.6005], ["Si", 0.3356, 0.1644, 0.6017], ["Si", 0.4934, 0.4945, 0.604], ["Si", 0.6647, 0.8324, 0.6013], ["Si", 0.4993, 0.9978, 0.5997], ["Si", 0.6679, 0.3317, 0.604], ["Si", 0.8306, 0.6648, 0.6031], ["Si", 0.836, 0.168, 0.6025], ["C", 0.1696, 0.6686, 0.5866], ["C", 0.3339, 0.9994, 0.5868], ["C", 0.1675, 0.1666, 0.5891], ["C", 0.3302, 0.4965, 0.589], ["C", 0.4999, 0.8321, 0.5867], ["C", 0.5016, 0.3335, 0.5894], ["C", 0.6628, 0.6631, 0.5896], ["C", 0.8343, 0.9996, 0.5889], ["C", 0.6679, 0.166, 0.5889], ["C", 0.8311, 0.4993, 0.5886], ["C", 0.9984, 0.8304, 0.5885], ["C", 0.9989, 0.3337, 0.5876], ["Si", 0.1676, 0.6673, 0.5458], ["Si", 0.3333, 0.9999, 0.5459], ["Si", 0.1669, 0.1669, 0.5471], ["Si", 0.3326, 0.4989, 0.547], ["Si", 0.4998, 0.8329, 0.5459], ["Si", 0.5007, 0.3338, 0.5473], ["Si", 0.6655, 0.6654, 0.5473], ["Si", 0.8335, 0.0001, 0.547], ["Si", 0.6673, 0.167, 0.5469], ["Si", 0.8321, 0.4996, 0.5469], ["Si", 0.9993, 0.8325, 0.5467], ["Si", 0.9998, 0.3332, 0.5465], ["C", 0.1667, 0.5, 0.5329], ["C", 0.3333, 0.8333, 0.5329], ["C", 0.1667, 1.0, 0.5329], ["C", 0.3333, 0.3333, 0.5329], ["C", 0.5, 0.6667, 0.5329], ["C", 0.5, 0.1667, 0.5329], ["C", 0.6667, 0.5, 0.5329], ["C", 0.8333, 0.8333, 0.5329], ["C", 0.6667, 1.0, 0.5329], ["C", 0.8333, 0.3333, 0.5329], ["C", 0.0, 0.6667, 0.5329], ["C", 0.0, 0.1667, 0.5329], ["Si", 0.1667, 0.5, 0.4913], ["Si", 0.3333, 0.8333, 0.4913], ["Si", 0.1667, 1.0, 0.4913], ["Si", 0.3333, 0.3333, 0.4913], ["Si", 0.5, 0.6667, 0.4913], ["Si", 0.5, 0.1667, 0.4913], ["Si", 0.6667, 0.5, 0.4913], ["Si", 0.8333, 0.8333, 0.4913], ["Si", 0.6667, 1.0, 0.4913], ["Si", 0.8333, 0.3333, 0.4913], ["Si", 0.0, 0.6667, 0.4913], ["Si", 0.0, 0.1667, 0.4913], ["C", 0.1667, 0.6667, 0.4774], ["C", 0.3333, 0.0, 0.4774], ["C", 0.1667, 0.1667, 0.4774], ["C", 0.3333, 0.5, 0.4774], ["C", 0.5, 0.8333, 0.4774], ["C", 0.5, 0.3333, 0.4774], ["C", 0.6667, 0.6667, 0.4774], ["C", 0.8333, 0.0, 0.4774], ["C", 0.6667, 0.1667, 0.4774], ["C", 0.8333, 0.5, 0.4774], ["C", 0.0, 0.8333, 0.4774], ["C", 0.0, 0.3333, 0.4774], ["Si", 0.1667, 0.6667, 0.436], ["Si", 0.3333, 0.0, 0.436], ["Si", 0.1667, 0.1667, 0.436], ["Si", 0.3333, 0.5, 0.436], ["Si", 0.5, 0.8333, 0.436], ["Si", 0.5, 0.3333, 0.436], ["Si", 0.6667, 0.6667, 0.436], ["Si", 0.8333, 0.0, 0.436], ["Si", 0.6667, 0.1667, 0.436], ["Si", 0.8333, 0.5, 0.436], ["Si", 0.0, 0.8333, 0.436], ["Si", 0.0, 0.3333, 0.436], ["C", 1.0, 0.5, 0.4223], ["C", 0.1667, 0.8333, 0.4223], ["C", 0.0, 0.0, 0.4223], ["C", 0.1667, 0.3333, 0.4223], ["C", 0.3333, 0.6667, 0.4223], ["C", 0.3333, 0.1667, 0.4223], ["C", 0.5, 0.5, 0.4223], ["C", 0.6667, 0.8333, 0.4223], ["C", 0.5, 1.0, 0.4223], ["C", 0.6667, 0.3333, 0.4223], ["C", 0.8333, 0.6667, 0.4223], ["C", 0.8333, 0.1667, 0.4223], ["Si", 1.0, 0.5, 0.3807], ["Si", 0.1667, 0.8333, 0.3807], ["Si", 0.0, 0.0, 0.3807], ["Si", 0.1667, 0.3333, 0.3807], ["Si", 0.3333, 0.6667, 0.3807], ["Si", 0.3333, 0.1667, 0.3807], ["Si", 0.5, 0.5, 0.3807], ["Si", 0.6667, 0.8333, 0.3807], ["Si", 0.5, 1.0, 0.3807], ["Si", 0.6667, 0.3333, 0.3807], ["Si", 0.8333, 0.6667, 0.3807], ["Si", 0.8333, 0.1667, 0.3807], ["C", 0.1667, 0.6667, 0.3668], ["C", 0.3333, 0.0, 0.3668], ["C", 0.1667, 0.1667, 0.3668], ["C", 0.3333, 0.5, 0.3668], ["C", 0.5, 0.8333, 0.3668], ["C", 0.5, 0.3333, 0.3668], ["C", 0.6667, 0.6667, 0.3668], ["C", 0.8333, 0.0, 0.3668], ["C", 0.6667, 0.1667, 0.3668], ["C", 0.8333, 0.5, 0.3668], ["C", 0.0, 0.8333, 0.3668], ["C", 0.0, 0.3333, 0.3668], ["H", 0.1667, 0.6667, 0.3433], ["H", 0.3333, 0.0, 0.3433], ["H", 0.1667, 0.1667, 0.3433], ["H", 0.3333, 0.5, 0.3433], ["H", 0.5, 0.8333, 0.3433], ["H", 0.5, 0.3333, 0.3433], ["H", 0.6667, 0.6667, 0.3433], ["H", 0.8333, 0.0, 0.3433], ["H", 0.6667, 0.1667, 0.3433], ["H", 0.8333, 0.5, 0.3433], ["H", 0.0, 0.8333, 0.3433], ["H", 0.0, 0.3333, 0.3433], ["Si", 0.0025, 0.5001, 0.0014], ["Si", 0.1654, 0.8345, 0.999], ["Si", 0.0005, 0.9996, 0.9987], ["Si", 0.1649, 0.334, 0.0011], ["Si", 0.33, 0.6652, 0.0006], ["Si", 0.3357, 0.1722, 0.9992], ["Si", 0.4965, 0.5035, 0.0011], ["Si", 0.6681, 0.8283, 0.9983], ["Si", 0.4997, 0.0014, 0.0005], ["Si", 0.6698, 0.3406, 0.001], ["Si", 0.8387, 0.6649, 0.0007], ["Si", 0.8296, 0.1706, 0.999], ["C", 0.167, 0.6702, 0.0142], ["C", 0.3326, 0.002, 0.0128], ["C", 0.1665, 0.167, 0.0129], ["C", 0.3311, 0.5004, 0.0152], ["C", 0.5012, 0.8324, 0.0122], ["C", 0.501, 0.3375, 0.0135], ["C", 0.6698, 0.6657, 0.0138], ["C", 0.8323, 0.0008, 0.0113], ["C", 0.6644, 0.1698, 0.0142], ["C", 0.8367, 0.5003, 0.0149], ["C", 0.0001, 0.8345, 0.0137], ["C", 0.9978, 0.3316, 0.0146], ["Si", 0.1667, 0.6676, 0.0554], ["Si", 0.3328, 0.0003, 0.0548], ["Si", 0.1664, 0.1665, 0.0549], ["Si", 0.3327, 0.5, 0.0558], ["Si", 0.5002, 0.8328, 0.0547], ["Si", 0.5001, 0.3339, 0.0552], ["Si", 0.6675, 0.6666, 0.0552], ["Si", 0.8331, 1.0, 0.0542], ["Si", 0.6663, 0.1676, 0.0553], ["Si", 0.834, 0.4998, 0.0558], ["Si", 1.0, 0.8335, 0.0551], ["Si", 0.9992, 0.3326, 0.0555], ["C", 0.1667, 0.5, 0.069], ["C", 0.3333, 0.8333, 0.069], ["C", 0.1667, 1.0, 0.069], ["C", 0.3333, 0.3333, 0.069], ["C", 0.5, 0.6667, 0.069], ["C", 0.5, 0.1667, 0.069], ["C", 0.6667, 0.5, 0.069], ["C", 0.8333, 0.8333, 0.069], ["C", 0.6667, 1.0, 0.069], ["C", 0.8333, 0.3333, 0.069], ["C", 0.0, 0.6667, 0.069], ["C", 0.0, 0.1667, 0.069], ["Si", 0.1667, 0.5, 0.1106], ["Si", 0.3333, 0.8333, 0.1106], ["Si", 0.1667, 1.0, 0.1106], ["Si", 0.3333, 0.3333, 0.1106], ["Si", 0.5, 0.6667, 0.1106], ["Si", 0.5, 0.1667, 0.1106], ["Si", 0.6667, 0.5, 0.1106], ["Si", 0.8333, 0.8333, 0.1106], ["Si", 0.6667, 1.0, 0.1106], ["Si", 0.8333, 0.3333, 0.1106], ["Si", 0.0, 0.6667, 0.1106], ["Si", 0.0, 0.1667, 0.1106], ["C", 0.1667, 0.6667, 0.1245], ["C", 0.3333, 0.0, 0.1245], ["C", 0.1667, 0.1667, 0.1245], ["C", 0.3333, 0.5, 0.1245], ["C", 0.5, 0.8333, 0.1245], ["C", 0.5, 0.3333, 0.1245], ["C", 0.6667, 0.6667, 0.1245], ["C", 0.8333, 0.0, 0.1245], ["C", 0.6667, 0.1667, 0.1245], ["C", 0.8333, 0.5, 0.1245], ["C", 0.0, 0.8333, 0.1245], ["C", 0.0, 0.3333, 0.1245], ["Si", 0.1667, 0.6667, 0.1659], ["Si", 0.3333, 0.0, 0.1659], ["Si", 0.1667, 0.1667, 0.1659], ["Si", 0.3333, 0.5, 0.1659], ["Si", 0.5, 0.8333, 0.1659], ["Si", 0.5, 0.3333, 0.1659], ["Si", 0.6667, 0.6667, 0.1659], ["Si", 0.8333, 0.0, 0.1659], ["Si", 0.6667, 0.1667, 0.1659], ["Si", 0.8333, 0.5, 0.1659], ["Si", 0.0, 0.8333, 0.1659], ["Si", 0.0, 0.3333, 0.1659], ["C", 1.0, 0.5, 0.1796], ["C", 0.1667, 0.8333, 0.1796], ["C", 0.0, 0.0, 0.1796], ["C", 0.1667, 0.3333, 0.1796], ["C", 0.3333, 0.6667, 0.1796], ["C", 0.3333, 0.1667, 0.1796], ["C", 0.5, 0.5, 0.1796], ["C", 0.6667, 0.8333, 0.1796], ["C", 0.5, 1.0, 0.1796], ["C", 0.6667, 0.3333, 0.1796], ["C", 0.8333, 0.6667, 0.1796], ["C", 0.8333, 0.1667, 0.1796], ["Si", 1.0, 0.5, 0.2212], ["Si", 0.1667, 0.8333, 0.2212], ["Si", 0.0, 0.0, 0.2212], ["Si", 0.1667, 0.3333, 0.2212], ["Si", 0.3333, 0.6667, 0.2212], ["Si", 0.3333, 0.1667, 0.2212], ["Si", 0.5, 0.5, 0.2212], ["Si", 0.6667, 0.8333, 0.2212], ["Si", 0.5, 1.0, 0.2212], ["Si", 0.6667, 0.3333, 0.2212], ["Si", 0.8333, 0.6667, 0.2212], ["Si", 0.8333, 0.1667, 0.2212], ["C", 0.1667, 0.6667, 0.2351], ["C", 0.3333, 0.0, 0.2351], ["C", 0.1667, 0.1667, 0.2351], ["C", 0.3333, 0.5, 0.2351], ["C", 0.5, 0.8333, 0.2351], ["C", 0.5, 0.3333, 0.2351], ["C", 0.6667, 0.6667, 0.2351], ["C", 0.8333, 0.0, 0.2351], ["C", 0.6667, 0.1667, 0.2351], ["C", 0.8333, 0.5, 0.2351], ["C", 0.0, 0.8333, 0.2351], ["C", 0.0, 0.3333, 0.2351], ["H", 0.1667, 0.6667, 0.2586], ["H", 0.3333, 0.0, 0.2586], ["H", 0.1667, 0.1667, 0.2586], ["H", 0.3333, 0.5, 0.2586], ["H", 0.5, 0.8333, 0.2586], ["H", 0.5, 0.3333, 0.2586], ["H", 0.6667, 0.6667, 0.2586], ["H", 0.8333, 0.0, 0.2586], ["H", 0.6667, 0.1667, 0.2586], ["H", 0.8333, 0.5, 0.2586], ["H", 0.0, 0.8333, 0.2586], ["H", 0.0, 0.3333, 0.2586], ["O", 0.4656, 0.083, 0.8632], ["O", 0.0502, 0.5775, 0.805], ["O", 0.1173, 0.8242, 0.7804], ["Ti", 0.9407, 0.4678, 0.7096], ["Si", 0.889, 0.8818, 0.8792], ["Ti", 0.0735, 0.9063, 0.9364], ["O", 0.5569, 0.8021, 0.7839], ["O", 0.3611, 0.0796, 0.7687], ["Si", 0.2816, 0.4485, 0.7287], ["O", 0.0219, 0.5308, 0.6347], ["O", 0.1808, 0.3347, 0.8752], ["O", 0.0729, 0.5112, 0.8671], ["Si", 0.6107, 0.9415, 0.7254], ["Si", 0.088, 0.1487, 0.7629], ["O", 0.8413, 0.93, 0.8028], ["O", 0.3058, 0.6413, 0.9647], ["O", 0.4908, 0.9848, 0.6361], ["Ti", 0.5214, 0.0956, 0.7875], ["O", 0.6225, 0.3684, 0.8672], ["O", 0.3447, 0.1953, 0.9639], ["O", 0.356, 0.2554, 0.8535], ["O", 0.8886, 0.0163, 0.8965], ["O", 0.8102, 0.5249, 0.6873], ["O", 0.5176, 0.6907, 0.915], ["Si", 0.4862, 0.4809, 0.6755], ["O", 0.996, 0.3857, 0.6799], ["O", 0.021, 0.4995, 0.9655], ["Si", 0.1624, 0.4964, 0.9523], ["Si", 0.8103, 0.182, 0.8314], ["Si", 0.1033, 0.6665, 0.7751], ["O", 0.6753, 0.3274, 0.6398], ["O", 0.0057, 0.9908, 0.6378], ["O", 0.6299, 0.9612, 0.6901], ["O", 0.4651, 0.4775, 0.6398], ["O", 0.1622, 0.3534, 0.9654], ["O", 0.8082, 0.1838, 0.9641], ["Si", 0.5843, 0.6495, 0.9425], ["Ti", 0.2411, 0.7257, 0.7186], ["Si", 0.9947, 0.2589, 0.6606], ["O", 0.1012, 0.02, 0.746], ["O", 0.6867, 0.3645, 0.964], ["O", 0.0074, 0.989, 0.9627], ["Ti", 0.4179, 0.9057, 0.8498], ["O", 0.2221, 0.8093, 0.8521], ["Si", 0.8008, 0.0988, 0.8905], ["O", 0.3686, 0.3269, 0.9109], ["O", 0.9582, 0.8211, 0.9034], ["O", 0.7688, 0.31, 0.7129], ["O", 0.8575, 0.6479, 0.9649], ["O", 0.6692, 0.0541, 0.9127], ["O", 0.8966, 0.6158, 0.8566], ["O", 0.6341, 0.6341, 0.681], ["O", 0.7205, 0.1197, 0.801], ["Ti", 0.026, 0.9953, 0.6772], ["O", 0.1812, 0.5202, 0.7215], ["O", 0.4791, 0.7848, 0.8644], ["O", 0.5048, 0.1174, 0.6854], ["Ti", 0.7513, 0.9816, 0.7756], ["O", 0.9886, 0.9559, 0.8496], ["O", 0.3389, 0.8157, 0.6808], ["O", 0.7194, 0.7662, 0.8721], ["O", 0.8255, 0.6657, 0.6389], ["O", 0.6041, 0.0473, 0.7503], ["Ti", 0.8102, 0.4376, 0.8732], ["O", 0.9169, 0.2729, 0.8941], ["Si", 0.0853, 0.3976, 0.8886], ["O", 0.5064, 0.0112, 0.9647], ["Ti", 0.6422, 0.1502, 0.9419], ["Si", 0.2038, 0.9586, 0.7573], ["O", 0.3466, 0.1474, 0.6369], ["O", 0.0137, 0.5913, 0.7452], ["O", 0.4586, 0.5284, 0.8684], ["O", 0.9638, 0.1843, 0.8301], ["Ti", 0.1679, 0.6738, 0.6554], ["Ti", 0.0666, 0.6413, 0.8429], ["O", 0.9055, 0.8123, 0.6892], ["O", 0.6698, 0.5754, 0.927], ["O", 0.6464, 0.8353, 0.637], ["O", 0.8532, 0.1798, 0.6385], ["Si", 0.7654, 0.5122, 0.9416], ["O", 0.0849, 0.6604, 0.6906], ["O", 0.7302, 0.9055, 0.7376], ["O", 0.2002, 0.2926, 0.7443], ["O", 0.9951, 0.1455, 0.6842], ["O", 0.3548, 0.463, 0.696], ["O", 0.5164, 0.3568, 0.687], ["O", 0.1607, 0.4908, 0.9176], ["O", 0.6666, 0.7977, 0.9626], ["Si", 0.4284, 0.7071, 0.7627], ["O", 0.2277, 0.0454, 0.9175], ["O", 0.8248, 0.3324, 0.8417], ["O", 0.4859, 0.5201, 0.9656], ["O", 0.3387, 0.6781, 0.6371], ["O", 0.1832, 0.837, 0.6367], ["Si", 0.9847, 0.0469, 0.8209], ["O", 0.401, 0.5493, 0.7535], ["Ti", 0.5197, 0.8601, 0.6595], ["Si", 0.7962, 0.6602, 0.6742], ["Si", 0.3689, 0.1945, 0.9286], ["O", 0.8317, 0.4657, 0.9149], ["O", 0.4506, 0.7858, 0.7289], ["Si", 0.3451, 0.3628, 0.8773], ["O", 0.7256, 0.0659, 0.8581], ["O", 0.4346, 0.9411, 0.8105], ["O", 0.1211, 0.1219, 0.7976], ["O", 0.1372, 0.323, 0.6387], ["O", 0.1554, 0.8361, 0.963], ["O", 0.9325, 0.1366, 0.7627], ["O", 0.5196, 0.1998, 0.9225], ["Si", 0.4954, 0.2345, 0.8483], ["Si", 0.5471, 0.6948, 0.8796], ["O", 0.2042, 0.0283, 0.6858], ["Ti", 0.6513, 0.3075, 0.6806], ["Ti", 0.3432, 0.0223, 0.6649], ["O", 0.2361, 0.8812, 0.7297], ["O", 0.2694, 0.6981, 0.7674], ["O", 0.5394, 0.2339, 0.8142]]}, "definitions": "The barrier for holes is the channel's valence edge less the insulator's, and that for electrons is the insulator's conduction edge less the channel's. By our own rule, the glass's valence edge passes over one filled level for every 20 anions, which in oxides usually puts it 0.2 to 0.7 eV under the highest, and with nitrogen can put it further. Its conduction edge passes over up to as many empty levels that are spread over fewer than ten atoms.", "run_times": ["r²SCAN and HSE06 on the channel's crystal (8 atoms): 8 s on 16 vCPUs (Intel Xeon).", "melt, quench and vibrations of the glass with PET-MAD, 6 runs (111 atoms): 844 to 1,694 s each on 4 vCPUs (AMD EPYC, Intel Xeon).", "r²SCAN relaxation of the glass in the DFT code, 6 runs (111 atoms): 128 to 650 s each on 16 vCPUs (AMD EPYC).", "levels of the glass in the DFT code, once with HSE06 and twice with dielectric-dependent PBE0, 6 runs (111 atoms): 292 to 588 s each on 16 vCPUs (AMD EPYC, Intel Xeon).", "melt and quench of the insulator on the channel with PET-MAD, 10 runs (285 atoms): 704 to 1,877 s each on 16 vCPUs (AMD EPYC, Intel Xeon).", "r²SCAN relaxation of the stack in the DFT code, 10 runs (381 atoms): 208 to 591 s each on 16 vCPUs (AMD EPYC, Intel Xeon)."]}